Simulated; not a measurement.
{"conductor": "Rh (fcc)", "boundary": "Σ7 (321)[-111] symmetric tilt boundary", "disorientation_deg": 38.2, "guest": "N", "series": ["The resistance that guests add to the Σ7 (321)[-111] symmetric tilt boundary of Rh (fcc)", "The resistance that N adds to conductors' grain boundaries"], "method": "Landauer transmission at zero bias between two semi-infinite perfect crystals, from plane-wave PAW DFT in our DFT code, in r²SCAN, PBEsol and LAK (the meta-GGA of Lebeda, Aschebrock and Kümmel), all on one structure. The junction's potential comes from a slab of 97 atoms, with about 15 Å or more of each crystal, k-points that span 38 Å or more, a Gaussian smearing of 0.1 eV and no search for lower electronic states. Each crystal's potential comes from a bulk run of its own. The plane waves fade out smoothly around 510 eV in r²SCAN, 480 eV in PBEsol and 570 eV in LAK. The conductance per area, G, is averaged over the electrons' energies at 300 K, with the atoms at rest, and is summed over 503 inequivalent k-points in r²SCAN, which the program refined. With G₁ and G₂ the perfect crystals' ballistic conductances, the specific resistance is 1/G − (1/G₁ + 1/G₂)/2, a formula that takes the arriving electrons' directions to be randomised. 1 fΩ m² is 10⁻¹⁵ Ω m². Those sizes and methods are of the cell with 3.7 guests per nm². The clean boundary has the same cutoffs, in its own repeat.", "structure_found_by": "The clean boundary is flat, ordered and at 0 K. 1,778 trials on interatomic potentials, ranked by the learned potential PET-MAD, proposed its forms. r²SCAN relaxed the best in a periodic bicrystal, whose boundaries are about 12 Å apart, and this is the lowest that ended soundly, or the simplest that ties with it. It was then set between two perfect crystals at r²SCAN's lattice, which were held at the offset of that bicrystal's grains, and r²SCAN relaxed the 19 Å between them again, in a slab with about 7 Å or more of each. At 1.23 guests per nm², a learned potential proposed the guest's sites, r²SCAN relaxed 7 of them, and the lowest sound one was taken. Each denser cell starts from that site in a smaller repeat, with no new search, so it needn't be the lowest form at its coverage, and whether it would form wasn't calculated. Every cell was relaxed as a bicrystal with guests at one of its two boundaries, whose grains could part and slide, and then between perfect crystals as the clean one was. The guests are an ordered array, and not a random one. The dilute guest had no moment over 0.1 μB, so no cell has spin.", "tests": "On 15 ordered grain boundaries in 11 conductors, 25 Å of each crystal in the slab changed the resistance by at most 0.5%. Relaxing a region about 10 Å thicker around each of those boundaries changed its resistance by at most 2%. As a second code, SIESTA with TBtrans repeated 200 of our smaller ordered boundaries in PBEsol, on the same structures and by the same formula. Of those, 95 had a guest, and 183 were drawn at random. It gave no result on 2 more. Our DFT code's whole resistance differed from SIESTA's by a median 1.3%, and by at most 20%. In seven null tests, in which the guest was the host's own atom in a shaken supercell, the resistance came within 1.5% of the clean boundary's, and our margin for a real change is twice that. Without the refined run, what the guests add in the main method moved by a median 0.2% of the clean boundary's resistance, and by at most 3%, in 51 cells of 19 cases. A null test at copper's coherent twin was then 3.6% off, so without that run the margin is 7% at a boundary that reflects under a tenth.", "lab_check": "We found no usable measurement of what a known amount of an impurity adds to a boundary's resistance. On elemental metals' clean boundaries this method missed its lab check, as in earlier studies, since real polycrystals resisted up to several times as much.", "the_dilute_site": {"about": "In r²SCAN, PBEsol and RPBE, on r²SCAN's structures, scaled to each method's lattice, at a fixed length and at 0 K. A negative energy favours the boundary over the guest's lowest site in the bulk. In 20 tests, twice the area moved such an energy by about 0.04 eV on average (3 to 6% of the mean size), and by 0.2 eV at most. The lab check above isn't of these energies.", "sort": "an added atom", "distance_from_the_boundary's_plane_A": 0.95, "segregation_energy_eV": {"r²SCAN": -0.95, "PBEsol": -0.92, "RPBE": -0.85}}, "by_coverage": [{"guests_per_nm2": 1.23, "guests'_spacing_along_their_rows_and_between_those_A": [8.5, 9.6], "doubts": ["Some of these results are doubtful; see the notes after them."], "results": {"r²SCAN": {"specific_resistance_fOhm_m2": 0.497, "conductance_per_fOhm_m2": 1.076, "perfect_crystal's_ballistic_conductance_per_fOhm_m2": 2.31, "percent_of_channels_reflected": 53.5, "program's_estimate_of_the_k_sum's_error_in_the_conductance_percent": 0.8}, "PBEsol": {"specific_resistance_fOhm_m2": 0.501, "conductance_per_fOhm_m2": 1.067, "perfect_crystal's_ballistic_conductance_per_fOhm_m2": 2.3, "percent_of_channels_reflected": 53.5, "program's_estimate_of_the_k_sum's_error_in_the_conductance_percent": 0.8}, "LAK": {"specific_resistance_fOhm_m2": 0.489, "conductance_per_fOhm_m2": 1.089, "perfect_crystal's_ballistic_conductance_per_fOhm_m2": 2.33, "percent_of_channels_reflected": 53.2, "program's_estimate_of_the_k_sum's_error_in_the_conductance_percent": 0.8}}, "clean_boundary's_specific_resistance_fOhm_m2": {"r²SCAN": 0.503, "PBEsol": 0.507, "LAK": 0.495}, "added_resistance_fOhm_m2": {"r²SCAN": -0.006, "PBEsol": -0.005, "LAK": -0.006}, "added_as_percent_of_the_clean": {"r²SCAN": -1, "PBEsol": -1, "LAK": -1}, "agreement": "The change is within our margin of 3% in every method.", "in_r²SCAN": {"guest's_neighbours_within_1.25_times_its_shortest_bonds_A": {"Rh": [1.93, 1.96, 1.96, 1.98, 2.02]}, "widening_over_the_clean_boundary_A": 0.09, "grains'_slide_from_the_start_A": 0.02, "largest_change_in_a_distance_under_3.5_A_from_the_start_A": 0.04, "guest's_Bader_charge_e": -0.85}, "notes_on_the_results": {"doubts": ["In r²SCAN and PBEsol and LAK this cell or the clean one lacks the second, refined self-consistent run, so their difference is less sure."]}}, {"guests_per_nm2": 3.7, "guests'_spacing_along_their_rows_and_between_those_A": [4.7, 5.8], "doubts": ["Some of these results are doubtful; see the notes after them."], "results": {"r²SCAN": {"specific_resistance_fOhm_m2": 0.515, "conductance_per_fOhm_m2": 1.055, "perfect_crystal's_ballistic_conductance_per_fOhm_m2": 2.31, "percent_of_channels_reflected": 54.3, "program's_estimate_of_the_k_sum's_error_in_the_conductance_percent": 0.8}, "PBEsol": {"specific_resistance_fOhm_m2": 0.52, "conductance_per_fOhm_m2": 1.046, "perfect_crystal's_ballistic_conductance_per_fOhm_m2": 2.3, "percent_of_channels_reflected": 54.4, "program's_estimate_of_the_k_sum's_error_in_the_conductance_percent": 0.8}, "LAK": {"specific_resistance_fOhm_m2": 0.507, "conductance_per_fOhm_m2": 1.067, "perfect_crystal's_ballistic_conductance_per_fOhm_m2": 2.33, "percent_of_channels_reflected": 54.1, "program's_estimate_of_the_k_sum's_error_in_the_conductance_percent": 0.8}}, "clean_boundary's_specific_resistance_fOhm_m2": {"r²SCAN": 0.503, "PBEsol": 0.507, "LAK": 0.495}, "added_resistance_fOhm_m2": {"r²SCAN": 0.011, "PBEsol": 0.013, "LAK": 0.012}, "added_as_percent_of_the_clean": {"r²SCAN": 2, "PBEsol": 3, "LAK": 2}, "agreement": "The change is within our margin of 3% in every method.", "in_r²SCAN": {"guest's_neighbours_within_1.25_times_its_shortest_bonds_A": {"Rh": [1.93, 1.98, 1.99, 1.99, 2.01]}, "widening_over_the_clean_boundary_A": 0.25, "grains'_slide_from_the_start_A": 0.06, "largest_change_in_a_distance_under_3.5_A_from_the_start_A": 0.2, "guest's_Bader_charge_e": -0.85}, "notes_on_the_results": {"doubts": ["In r²SCAN and PBEsol and LAK this cell or the clean one lacks the second, refined self-consistent run, so their difference is less sure."]}}], "the_boundary": {"about": "In r²SCAN, for the clean boundary in the periodic bicrystal. A bond joins atoms within 3.24 Å. An atom is disturbed if its neighbours lie, as a root mean square, over a tenth of the shortest bond from their places in either grain.", "lattice_constants_A": [3.801, 3.801, 3.801], "energy_J_m2": 1.349, "excess_volume_A3_per_A2": 0.25, "repeat's_area_A2": 27.0, "the_boundary's_plane_is": "a glide plane", "disturbed_atoms_per_nm2": 37.0, "net_bonds_missing_per_nm2": 22.2, "shortest_distances_A": {"bicrystal": {"Rh–Rh": 2.48}, "bulk": {"Rh–Rh": 2.69}}}, "structure_at_3.7_guests_per_nm2": {"guest's_place_among_the_atoms_between_counted_from_0": 16, "repeat_in_the_plane_A": [[4.3886, 4.1051, 0.0], [-2.1943, 4.1051, 0.0]], "lower_crystal": {"fills_the_heights_below_A": 3.165, "vectors_A": [[-2.1943, 4.1051, 0.0], [-4.3886, -4.1051, 0.0], [0.0, -2.639, 0.5079]], "atoms_A": [["Rh", 0.539, 3.38, 5.959]]}, "atoms_between_A": [["Rh", 0.535, 4.267, 3.415], ["Rh", 0.53, 1.625, 3.93], ["Rh", -1.661, 3.098, 4.439], ["Rh", 2.727, 4.563, 4.942], ["Rh", 0.532, 6.033, 5.447], ["Rh", 0.535, 3.397, 5.949], ["Rh", 0.538, 0.75, 6.466], ["Rh", 2.726, 6.325, 6.97], ["Rh", 2.722, 3.684, 7.479], ["Rh", 0.541, 5.139, 7.994], ["Rh", 0.535, 2.495, 8.463], ["Rh", -1.652, 3.967, 9.007], ["Rh", 2.747, 5.462, 9.494], ["Rh", 2.772, 2.777, 10.029], ["Rh", 0.501, 4.286, 10.607], ["Rh", 0.499, 1.571, 11.057], ["N", 1.629, 3.1, 11.627], ["Rh", 2.669, 7.073, 11.639], ["Rh", 2.856, 4.612, 12.11], ["Rh", -0.563, 4.548, 13.181], ["Rh", 1.523, 3.009, 13.607], ["Rh", 1.618, 5.818, 14.029], ["Rh", 3.819, 4.305, 14.577], ["Rh", -0.615, 2.81, 15.112], ["Rh", -0.601, 5.463, 15.618], ["Rh", 1.599, 4.013, 16.1], ["Rh", 1.584, 6.637, 16.612], ["Rh", 3.785, 5.173, 17.125], ["Rh", -0.608, 3.71, 17.645], ["Rh", 1.588, 2.257, 18.145], ["Rh", 1.591, 4.895, 18.65], ["Rh", 1.585, 7.525, 19.166], ["Rh", -0.608, 1.953, 19.669], ["Rh", -0.61, 4.592, 20.165], ["Rh", 1.587, 3.129, 20.681], ["Rh", 1.582, 5.762, 21.188], ["Rh", 3.783, 4.3, 21.703]], "upper_crystal": {"fills_the_heights_above_A": 21.952, "vectors_A": [[2.1943, -4.1051, 0.0], [4.3886, 4.1051, 0.0], [0.0, 2.639, 0.5079]], "atoms_A": [["Rh", 1.589, 7.52, 19.159]]}}, "run_times": ["r²SCAN relaxation between two leads, in our DFT code (64 atoms): 12 s on one H200.", "r²SCAN relaxation of a bicrystal and its third vector, in our DFT code, 2 runs (144 to 145 atoms): 102 to 215 s each on 32 vCPUs (AMD EPYC, Intel Xeon).", "r²SCAN relaxation between two leads, in our DFT code, 2 runs (65 to 193 atoms): 159 to 336 s each on 32 vCPUs (AMD EPYC, Intel Xeon).", "r²SCAN transmission in our DFT code, in which at least one calculation stopped for want of memory (289 atoms): 777 s on 32 vCPUs (AMD EPYC).", "r²SCAN transmission in our DFT code (289 atoms): 412 s on one H100.", "PBEsol transmission in our DFT code, in which at least one calculation stopped for want of memory (289 atoms): 1,088 s on 32 vCPUs (Intel Xeon).", "PBEsol transmission in our DFT code (289 atoms): 419 s on one H100.", "LAK transmission in our DFT code, in which at least one calculation stopped for want of memory: 683 s on 32 vCPUs (AMD EPYC).", "LAK transmission in our DFT code (289 atoms): 451 s on one H100.", "r²SCAN transmission in our DFT code, 2 runs (96 to 97 atoms): 687 to 804 s each on 32 vCPUs (AMD EPYC, Intel Xeon).", "PBEsol transmission in our DFT code, 2 runs (96 to 97 atoms): 571 to 872 s each on 32 vCPUs (AMD EPYC, Intel Xeon).", "LAK transmission in our DFT code, 2 runs (96 to 97 atoms): 832 to 1,112 s each on 32 vCPUs (Intel Xeon).", "r²SCAN relaxation of a bicrystal and its third vector, in our DFT code, 2 runs (48 to 49 atoms): 46 to 216 s each on 16 vCPUs (Intel Xeon, Intel Xeon Platinum 8488C)."]}